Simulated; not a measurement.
{"formula": "SrMgAl4", "space_group": "P6/mmm", "property": "Bader charges", "method": {"name": "r²SCAN, with Bader's analysis of the density", "program": "our DFT code", "known_error": "In our tests on over 100 crystals, our DFT code's and VASP's mean charges of an element differed by 0.01 e in the median, and by about 0.3 e at most, in perchlorates, where our DFT code's match a calculation with all the electrons."}, "notes": ["A Bader charge is not an oxidation state: in a salt it's usually smaller, and in an alloy it also counts how the atoms share the space.", "Our own script averages the atoms' charges, and gives any maximum of the density on a bond between two like atoms of a non-metal or metalloid to those atoms.", "Electrons between the atoms, as in an electride, count as an atom's unless the density has a maximum there."], "values": {"mean_charges_e": {"Sr": 1.3, "Mg": 1.51, "Al": -0.7}, "mean_basin_volumes_Å3": {"Sr": 20.6, "Mg": 6.9, "Al": 26.8}}, "structure": {"cell": {"a": 4.62, "c": 7.286}, "sites": [["Sr", "1a", 0, 0, 0], ["Mg", "1b", 0, 0, 0.5], ["Al", "4h", "1/3", "2/3", 0.303]], "relaxed_in": "r²SCAN", "starting_structure": "a calculated one from the Alexandria database"}, "ground_state": {"method": "r²SCAN", "program": "our DFT code", "energy_above_hull_meV_per_atom": 60, "magnetic_order": "none"}, "run_times": {"this_property": ["Our DFT code, r²SCAN single point with Bader charges (6 atoms, 847 k-points): 9 s on 4 vCPUs (AMD EPYC)."]}}